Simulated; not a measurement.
{"formula": "Ba4TiRu3O12", "space_group": "R-3m", "property": "electric field gradients and quadrupole couplings", "method": {"name": "r²SCAN", "program": "dft", "known_error": "In our tests on 74 crystals, none a known magnet or with a U, 83 quadrupole couplings lay typically 10% from the measured ones, but small ones can be far off, and in four salts with nearly degenerate d orbitals Fe's Mössbauer splittings were mostly 1.6 to 3 times too large."}, "notes": ["The gradients are for atoms at rest. Vzz is the tensor's principal value of largest size. A coupling is the size of eQVzz/h, for the isotope's tabulated quadrupole moment Q (Stone, IAEA, INDC(NDS)-0833, 2021). A site's number counts its element's sites in the structure's order.", "The gradients are those of the magnetic state, whose order, uneven filling of the orbitals or slight distortion can give a site a gradient or an asymmetry that the structure's symmetry forbids. Where it makes a site's atoms differ, the largest is given. An NQR line leaves out the hyperfine field of that order, which would split it.", "The remaining notes are on the crystal's structure and ground state.", "r²SCAN can choose the wrong magnetic order, or give one to a crystal that really has none."], "caution": "The crystal's structure or ground state is in some doubt; see the notes after the results.", "values": {"sites": {"Ba1": {"Vzz_1e21_V_per_m2": 5.07, "asymmetry": 0.0, "isotope": "137Ba", "quadrupole_coupling_size_MHz": 29.0, "highest_NQR_line_MHz": 14.5}, "Ba2": {"Vzz_1e21_V_per_m2": 1.16, "asymmetry": 0.0, "isotope": "137Ba", "quadrupole_coupling_size_MHz": 6.62, "highest_NQR_line_MHz": 3.31}, "Ti": {"Vzz_1e21_V_per_m2": 0.96, "asymmetry": 0.0, "Vzz_axis": "along c", "isotope": "49Ti", "quadrupole_coupling_size_MHz": 5.71, "highest_NQR_line_MHz": 1.22}, "Ru1": {"Vzz_1e21_V_per_m2": 9.52, "asymmetry": 0.0, "isotope": "101Ru", "quadrupole_coupling_size_MHz": 106, "highest_NQR_line_MHz": 31.8}, "Ru2": {"Vzz_1e21_V_per_m2": -4.37, "asymmetry": 0.0, "isotope": "101Ru", "quadrupole_coupling_size_MHz": 48.6, "highest_NQR_line_MHz": 14.6}, "O1": {"Vzz_1e21_V_per_m2": -5.42, "asymmetry": 0.61, "isotope": "17O", "quadrupole_coupling_size_MHz": 3.36, "highest_NQR_line_MHz": 0.947}, "O2": {"Vzz_1e21_V_per_m2": 6.4, "asymmetry": 0.13, "isotope": "17O", "quadrupole_coupling_size_MHz": 3.96, "highest_NQR_line_MHz": 1.18}}}, "structure": {"cell": {"a": 5.729, "c": 28.514}, "sites": [["Ba", "6c", 0, 0, 0.1262], ["Ba", "6c", 0, 0, 0.289], ["Ti", "3a", 0, 0, 0], ["Ru", "3b", 0, 0, 0.5], ["Ru", "6c", 0, 0, 0.4109], ["O", "18h", 0.1556, 0.8444, 0.4547], ["O", "18h", 0.1645, 0.8355, 0.0391]], "relaxed_in": "r²SCAN", "starting_structure": "a guess, made by putting other elements into another crystal's structure, and relaxing or resizing it with learned potentials"}, "ground_state": {"method": "r²SCAN", "program": "dft", "energy_above_hull_meV_per_atom": 3, "magnetic_order": "antiferromagnetic"}, "notes_on_the_results": {"notes": ["The remaining notes are on the crystal's structure and ground state.", "Without a U, the gap in r²SCAN of a compound with moments on an open d shell can be several times too narrow.", "The ground state leaves out spin–orbit coupling, which is strong on Ru, and can change or remove the moments, and with them the order and any gap."]}, "run_times": {"this_property": ["r²SCAN single point with electric field gradients (20 atoms, 196 k-points, spin-polarised): 32 s on 16 vCPUs (AMD EPYC)."]}}